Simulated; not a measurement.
{"formula": "K3Pm2TmTe6", "space_group": "C2/m", "property": "band gap", "method": {"name": "HSE06, without phonons or spin–orbit coupling, but for the values that name the coupling", "program": "our DFT code", "known_error": "In our tests on six semiconductors with 4f electrons in the core, HSE06's gap was narrower than the measured one, mostly an edge of absorption, by 0.35 eV on average and by up to 0.6."}, "notes": ["HSE06's band edges were sought on its k-mesh, at points where the ground state's bands lie at or near their edges, and where its own levels pointed to a narrower gap. So a place that symmetry doesn't fix is usually taken from those bands, and is only rough.", "Real 4f levels can lie within the gap, and absorb light below it.", "Coordinates of k are in the reciprocal axes of the conventional cell.", "The remaining notes are on the crystal's structure and ground state.", "Pm and Tm are calculated as trivalent, with their 4f electrons held in the core, so those moments and levels are left out. Their PAW files are pslibrary's, regenerated with an added f projector that was set by agreement with VASP.", "Tm's empty 4f level may really lie below the conduction band, and narrow the gap.", "The ground state's values with spin–orbit coupling are our DFT code's without it, plus the changes that VASP finds in r²SCAN, since our DFT code can't add it with our PAW files that hold 4f electrons in the core."], "caution": "The crystal's structure or ground state is in some doubt; see the notes after the results.", "values": {"band_gap_eV": 1.89, "gap_type": "indirect", "valence_top_at": "Γ", "conduction_bottom_at": "zone-boundary point k = (0, 1, 0)", "least_direct_gap_eV": 2.52, "least_direct_gap_at": "near k = (0, 0.84, 0)", "band_gap_with_spin_orbit_eV": 1.59, "least_direct_gap_with_spin_orbit_eV": 2.4}, "structure": {"cell": {"a": 7.805, "b": 13.52, "c": 8.512, "beta": 107.82}, "sites": [["K", "2a", 0, 0, 0], ["K", "4g", 0, 0.3303, 0], ["Pm", "4h", 0, 0.1662, 0.5], ["Tm", "2d", 0, 0.5, 0.5], ["Te", "4i", 0.2475, 0, 0.7148], ["Te", "8j", 0.2333, 0.3378, 0.7137]], "relaxed_in": "r²SCAN+rVV10", "starting_structure": "a calculated one from the Alexandria database"}, "ground_state": {"method": "r²SCAN+rVV10", "program": "our DFT code", "energy_above_hull_meV_per_atom": 3, "band_gap_eV": 1.52, "band_gap_with_spin_orbit_eV": 1.23, "magnetic_order_without_4f_moments": "none"}, "notes_on_the_results": {"notes": ["The gap with spin–orbit coupling is HSE06's, less the 0.30 eV that the coupling takes from the gap in VASP's r²SCAN on this structure. That is only an estimate, and may be too wide, since VASP's band edges weren't searched for. The least direct gap with it is estimated in the same way. The coupling can't be added in our DFT code, since our PAW files with 4f electrons in the core are only scalar-relativistic.", "The remaining notes are on the crystal's structure and ground state.", "The ground state's band edges weren't searched for again with spin–orbit coupling, so its gap with that may be too wide."]}, "run_times": {"this_property": ["Our DFT code, HSE06 single point with band energies (12 atoms, 3×3×3 k-mesh, bands at 8 k-points): 5.4 min on 16 vCPUs (Intel Xeon)."]}}